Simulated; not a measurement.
{"formula": "TaPdAu", "space_group": "Imm2", "property": "Bader charges", "method": {"name": "r²SCAN, with Bader's analysis of the density", "program": "our DFT code", "known_error": "In our tests on over 100 crystals, our DFT code's and VASP's mean charges of an element differed by 0.01 e in the median, and by about 0.3 e at most, in perchlorates, where our DFT code's match a calculation with all the electrons."}, "notes": ["A Bader charge is not an oxidation state: in a salt it's usually smaller, and in an alloy it also counts how the atoms share the space.", "Our own script averages the atoms' charges, and gives any maximum of the density on a bond between two like atoms of a non-metal or metalloid to those atoms.", "Electrons between the atoms, as in an electride, count as an atom's unless the density has a maximum there.", "The values leave out spin–orbit coupling."], "values": {"mean_charges_e": {"Ta": 1.37, "Pd": -0.56, "Au": -0.81}, "mean_basin_volumes_Å3": {"Ta": 13.8, "Pd": 16.4, "Au": 18.6}}, "structure": {"cell": {"a": 2.906, "b": 3.963, "c": 8.473}, "sites": [["Ta", "2a", 0, 0, 0], ["Pd", "2a", 0, 0, 0.3367], ["Au", "2a", 0, 0, 0.6678]], "relaxed_in": "r²SCAN", "starting_structure": "a calculated one from the Alexandria database"}, "ground_state": {"method": "r²SCAN", "program": "our DFT code", "energy_above_hull_meV_per_atom": 0, "magnetic_order": "none"}, "run_times": {"this_property": ["Our DFT code, r²SCAN single point with Bader charges (3 atoms, 4,608 k-points): 35 s on 4 vCPUs (AMD EPYC)."]}}